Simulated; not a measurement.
{"formula": "Ni7Ge8", "space_group": "P2/m", "property": "electric field gradients and quadrupole couplings", "method": {"name": "r²SCAN", "program": "our DFT code", "known_error": "In our tests on 74 crystals, 83 quadrupole couplings of various elements lay typically 10% from the measured ones, and within 25% four times in five, though small ones can be far off."}, "notes": ["The gradients are for atoms at rest. Vzz is the tensor's principal value of largest size. A coupling is the size of eQVzz/h, for the isotope's tabulated quadrupole moment Q (Stone, IAEA, INDC(NDS)-0833, 2021). A site's number counts its element's sites in the structure's order."], "caution": "Some of these results are doubtful; see the notes after them.", "structure": {"cell": {"a": 4.852, "b": 3.754, "c": 11.502, "beta": 102.41}, "sites": [["Ni", "1a", 0, 0, 0], ["Ni", "1d", 0.5, 0, 0], ["Ni", "1f", 0, 0.5, 0.5], ["Ni", "2m", 0.3832, 0, 0.2131], ["Ni", "2n", 0.1358, 0.5, 0.2992], ["Ge", "2m", 0.1365, 0, 0.8108], ["Ge", "2m", 0.2518, 0, 0.4384], ["Ge", "2n", 0.2803, 0.5, 0.0756], ["Ge", "2n", 0.3519, 0.5, 0.6754]], "relaxed_in": "r²SCAN", "starting_structure": "a guess, made by putting other elements into another crystal's structure, and relaxing or resizing it with learned potentials"}, "values": {"sites": {"Ni1": {"Vzz_1e21_V_per_m2": 2.81, "asymmetry": 0.99, "isotope": "61Ni", "quadrupole_coupling_size_MHz": 11.0, "highest_NQR_line_MHz": 6.33}, "Ni2": {"Vzz_1e21_V_per_m2": 3.16, "asymmetry": 0.76, "isotope": "61Ni", "quadrupole_coupling_size_MHz": 12.4, "highest_NQR_line_MHz": 6.75}, "Ni3": {"Vzz_1e21_V_per_m2": -2.8, "asymmetry": 0.03, "isotope": "61Ni", "quadrupole_coupling_size_MHz": 11.0, "highest_NQR_line_MHz": 5.48}, "Ni4": {"Vzz_1e21_V_per_m2": 1.22, "asymmetry": 0.89, "isotope": "61Ni", "quadrupole_coupling_size_MHz": 4.77, "highest_NQR_line_MHz": 2.68}, "Ni5": {"Vzz_1e21_V_per_m2": -2.57, "asymmetry": 0.66, "isotope": "61Ni", "quadrupole_coupling_size_MHz": 10.1, "highest_NQR_line_MHz": 5.39}, "Ge1": {"Vzz_1e21_V_per_m2": 5.45, "asymmetry": 0.89, "Vzz_axis": "along b", "isotope": "73Ge", "quadrupole_coupling_size_MHz": 25.8, "highest_NQR_line_MHz": 4.01}, "Ge2": {"Vzz_1e21_V_per_m2": 8.34, "asymmetry": 0.83, "Vzz_axis": "at 58° to its shortest bond (to Ni)", "isotope": "73Ge", "quadrupole_coupling_size_MHz": 39.5, "highest_NQR_line_MHz": 6.21}, "Ge3": {"Vzz_1e21_V_per_m2": -13.8, "asymmetry": 0.22, "Vzz_axis": "along b", "isotope": "73Ge", "quadrupole_coupling_size_MHz": 65.5, "highest_NQR_line_MHz": 10.9}, "Ge4": {"Vzz_1e21_V_per_m2": -11.0, "asymmetry": 0.03, "Vzz_axis": "at 26° to its shortest bond (to Ni)", "isotope": "73Ge", "quadrupole_coupling_size_MHz": 52.2, "highest_NQR_line_MHz": 8.7}}}, "ground_state": {"method": "r²SCAN", "program": "our DFT code", "energy_above_hull_meV_per_atom": 40, "magnetic_order": "none"}, "notes_on_the_results": {"notes": ["By Löwdin's projections, Ge2's p orbital along the axis of Vzz holds 0.87 electrons, and the two across it 0.96 each on average; Ge3's p orbital along the axis of Vzz holds 1.13 electrons, and the two across it 0.89 each on average; Ge4's p orbital along the axis of Vzz holds 1.07 electrons, and the two across it 0.86 each on average. These counts move charge from anions to cations, so they compare only between sites with like neighbours, and to about 0.03 electron. In our tests such counts followed large changes of a gradient, but not always those of about 10%.", "The gradient at Ni1, Ni2, Ni3, Ni4 and Ni5 is less sure than the known error says. In our repeats of gradients over 0.3 × 10²¹ V/m² that passed our other checks, our DFT code's and VASP's sizes differed by over a quarter at 17 of 48 sites of Ni and 12 of 44 of Ir, against 4% of all others.", "At Ni1, Ni2, Ni3, Ni4 and Ni5, a coarser mesh of k-points may change the gradient by up to a quarter, or by 0.04 × 10²¹ V/m² where it is small.", "Where the asymmetry is near 1, Vzz's sign and axis say little."]}, "run_times": {"this_property": ["Our DFT code, r²SCAN single point with electric field gradients, 2 runs (15 atoms): 33 s (432 k-points) and 51 s (936 k-points) on 16 vCPUs (AMD EPYC).", "Our DFT code, r²SCAN single point (15 atoms, 432 k-points): 43 s on 16 vCPUs (AMD EPYC).", "Together these used 34 vCPU-minutes."]}}